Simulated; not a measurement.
{"formula": "MnRh4ZnGa2", "space_group": "P4/mmm", "property": "magnetocrystalline anisotropy and orbital moments", "method": {"name": "r²SCAN with spin–orbit coupling, in the projected form, by second variation, summed by tetrahedra", "program": "dft", "known_error": "On 20 ferromagnetic metals in our tests, given their measured structures and orders, it had the measured easy direction for 16 and the anisotropy constant within a factor of two for 10, but another order can reverse its sign. r²SCAN has no unique form for spins that can tilt. On 60 random magnets with small cells, in the DFT code but with smearing, older PAW data and coarser k-meshes, the spin–orbit part in its multicollinear form, which we trust less, differed from the projected form's by a median of 21%, and had the other sign for 6. In the projected form, second variation came within 10% of self-consistent runs for 56 of the 58 of those that had both."}, "notes": ["In the calculated order, spins are opposed in half of the Mn–Mn pairs at 4.24 Å and in all at 6.00 Å. The real crystal's pattern can be another.", "The anisotropy is for 0 K, and includes the dipolar energy. We haven't tested the orbital moments against measurements.", "The remaining notes are on the crystal's structure and ground state.", "r²SCAN can give a metal moments that are too large, or that the real one lacks, and can choose the wrong order."], "values": {"anisotropy_constant_MJ_per_m3": 0.053, "anisotropy_energy_meV_per_magnetic_atom": 0.036, "easy_axis": "b", "hard_axis": "a", "direction_is_clear_of_the_k_point_error": true, "orbital_moments_μB": {"spins along b": {"Mn": 0.023, "Rh": -0.007}, "spins along c": {"Mn": 0.023, "Rh": -0.003}}}, "structure": {"cell": {"a": 4.241, "c": 6.003}, "sites": [["Mn", "1a", 0, 0, 0], ["Rh", "4i", 0, 0.5, 0.2521], ["Zn", "1d", 0.5, 0.5, 0.5], ["Ga", "1b", 0, 0, 0.5], ["Ga", "1c", 0.5, 0.5, 0]], "relaxed_in": "r²SCAN", "starting_structure": "a calculated one from the Open Quantum Materials Database"}, "ground_state": {"method": "r²SCAN", "program": "dft", "energy_above_hull_meV_per_atom": 0, "magnetic_order": "antiferromagnetic"}, "notes_on_the_results": {"notes": ["Spin–orbit coupling is added to the collinear state by second variation. In r²SCAN the spin moments within atomic spheres are Mn ±3.87; Rh ±0.10 and 0.00 μB.", "The easiest direction is b. Spins along c cost 0.0359 meV per magnetic atom more, and along a, the hardest, 0.1499. The barrier between the first two is K = 0.053 MJ/m³, to within about 0.023 from the k-points and how they are summed. The order has less symmetry than the crystal, and this is for the domain whose spins are reversed by the shortest step along b and kept by that along a.", "In meV per magnetic atom, the energy along c less that along b is made of +0.052 from spin–orbit coupling in second variation with smearing, +0.017 from removing the smearing and −0.033 from the dipolar fields between the atoms (without a sample's shape). Half the change in each element's spin–orbit energy is Mn −0.036, Rh +0.082, Zn −0.001, Ga +0.006. That splits what two elements cause together equally between them, and would add up to the first part if second order were exact.", "Orbital moments are means over a site's atoms, projected on orthogonalised (Löwdin) atomic orbitals, in second variation, and positive where parallel to the atom's spin.", "The dipolar part is summed over the spin density of the run without spin–orbit coupling. It leaves out each atom's field on itself, taking an atom to be all the points that lie nearest to it.", "In its projected form, r²SCAN sees the spin density only along the direction that is being tested, so a tilt of the spins away from that direction has no exchange field.", "The finest k-mesh has 1,800 points. The directions' energies are summed on it by tetrahedra, which have no smearing but converge more slowly with the k-mesh. The density, the spin and orbital moments and the elements' shares have a Gaussian smearing of 0.1 eV. The PAW data and the cutoff, of 528 eV, are the defaults of the DFT code."]}, "run_times": {"this_property": ["r²SCAN single point (16 atoms, 225 k-points, spin-polarised): 32 s on 8 vCPUs (Intel Xeon).", "NumPy and SciPy, dipolar sum over the spin density: 6 s on 8 vCPUs (Intel Xeon).", "r²SCAN single point with force-theorem magnetic anisotropy, continued from the converged state (16 atoms, 225 k-points, 1,800-point k-mesh for the non-self-consistent bands, spin-polarised): 7.2 min on 8 vCPUs (Intel Xeon).", "Together these used 63 vCPU-minutes."]}}